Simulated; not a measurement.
{"formula": "TlH2I", "space_group": "Pmmn", "property": "refractive index and optical absorption", "method": {"name": "r²SCAN+rVV10 by independent particles, moved to HSE06's gap, without excitons, local fields, phonons or spin–orbit coupling", "program": "dft", "known_error": "In our tests on 54 crystals with direct gaps over 1.2 eV, it missed the refractive index measured below the gap by 3% on average, while Abbe numbers were about a quarter too high, and absorption near the edge was often only half the measured."}, "notes": ["Local fields would lower the index and the absorption most for light polarised perpendicular to its layers. In our tests on four layered semiconductors, that index less the one within the layers was 0.2 to 0.6 too high, so a large birefringence may be half the real one, and a small one many times too small or of the wrong sign. If p, d or f levels of Tl and I form a band edge, spin–orbit coupling mixes them, which can shrink the spread between polarisations.", "The onsets share the error of HSE06's gap. In our tests on ten halides of Tl or Pb, HSE06 without spin–orbit coupling missed the measured gap by 0.3 eV on average, either way.", "In our tests on five halides of Tl or Pb, HSE06's gap with the coupling was 0.4 to 1.0 eV narrower than the measured one.", "Coordinates of k are in the reciprocal axes of the conventional cell.", "The remaining notes are on the crystal's structure and ground state.", "Without spin–orbit coupling, the gap in r²SCAN+rVV10 of a halide of Tl or Pb is typically about 10% too narrow.", "With spin–orbit coupling a gap in r²SCAN+rVV10 is usually too narrow, so it needn't be nearer the real one than the gap without."], "caution": "Some of these results are doubtful; see the notes after them.", "values": {"refractive_index_at_long_wavelengths": 2.2, "electronic_permittivity": 4.85, "refractive_index_at_589_nm": 2.34, "refractive_index_at_589_nm_by_polarisation": {"along a": 2.43, "along b": 2.39, "along c": 2.2}, "birefringence_at_long_wavelengths": 0.167, "birefringence_at_589_nm": 0.223, "abbe_number": 11, "onset_of_direct_absorption_at_1_per_μm_eV": 3.61, "onset_above_band_gap_eV": 0.05, "onset_of_direct_absorption_at_10_per_μm_eV": 3.85, "direct_absorption_at_589_nm_per_μm": 0, "efficiency_of_an_ideal_solar_cell_0.5_μm_thick_by_direct_absorption_percent": 0.8}, "structure": {"origin_choice": 2, "cell": {"a": 4.874, "b": 4.888, "c": 8.348}, "sites": [["Tl", "2a", 0.25, 0.25, 0.2181], ["H", "4f", 0.6733, 0.25, 0.5105], ["I", "2a", 0.25, 0.25, 0.8268]], "relaxed_in": "r²SCAN+rVV10", "starting_structure": "a calculated one from the Alexandria database"}, "ground_state": {"method": "r²SCAN+rVV10", "program": "dft", "energy_above_hull_meV_per_atom": 29, "magnetic_order": "none"}, "notes_on_the_results": {"notes": ["Every transition is moved up by 0.34 eV, which makes the least direct gap 3.61 eV, as in HSE06. The band gap in HSE06 is 3.56 eV, and without phonons nothing is absorbed between the two.", "The transition across r²SCAN+rVV10's least direct gap, at a point near k = (0.44, 0, 0.03), is allowed: its Kane energy 2|p|²/m is 2.26 eV, as a mean over polarisations (6.8 along a, 0.00 along b and 0.00 along c).", "Some polarisation reaches 1 per μm at 3.61 eV, and at 3.78 eV all of them do, a spread of 0.17 eV. By axis, it is first reached at 3.61 eV along a, 3.62 eV along b and 3.78 eV along c.", "Up to 11 eV, the mean ε₂, smoothed by 0.1 eV, has peaks of 12 at 4.7 eV and 4.7 at 8.7 eV.", "Spin–orbit coupling, which is left out, narrows the least direct gap by 0.49 eV, and may move the onsets by as much. A solar cell's efficiency could be far from this one."]}, "run_times": {"this_property": ["HSE06 single point with band energies (8 atoms, 32 k-points, bands at 6 k-points): 13 s on 16 vCPUs (Intel Xeon).", "r²SCAN+rVV10 single point with independent-particle optics (8 atoms, 90 k-points, 45-point k-mesh for the optics, 69 bands, k·p interpolation between the k-points): 43 s on 4 vCPUs (Intel Xeon).", "r²SCAN+rVV10 single point with independent-particle optics (8 atoms, 90 k-points, 1 k-point for the optics, 17 empty bands): 17 s on 4 vCPUs (Intel Xeon).", "Together these used 7.5 vCPU-minutes."]}}